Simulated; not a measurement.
{"molecule": "iPrOH", "what": "The cross section and rate for the ionisation of isopropanol by electrons, with its polarisability, in the gas", "formula": "C3H8O", "smiles": "CC(C)O", "about": "Each species is calculated as one molecule in vacuum, in its lowest form found. Molecules are chosen to fill series, and some have never been made.", "series": ["The ions of the hydroxyl compounds ROH, in the gas"], "method": {"structure": "The lowest form found of the neutral, a singlet, from starts that the learned potential OrbMol-v2 proposed. It was relaxed in ωB97X-D3(BJ), in PySCF.", "cross_section": "The binary-encounter-Bethe (BEB) model of Kim and Rudd (Phys. Rev. A 50, 3954), a formula with no fitted constant, on the binding and kinetic energies of Hartree–Fock orbitals from PySCF 2.15.1. Those are in def2-TZVP. The level with the largest share (97%) of the orbital that ωB97X-D3(BJ)'s ion lacks is moved to ωB97M-V's vertical ionisation energy, as is any that lies above that, and the others keep Hartree–Fock's energies, which are often too deep. The rates depend strongly on those levels, so they're rougher than the peak. It's the total over all the ions that a collision gives, but leaves out excitation followed by autoionisation. Orbitals of like energies are listed together.", "on_G₀W₀'s_levels": "The same sum, on ωB97X-D3(BJ)'s orbitals in that basis, with their binding energies from PySCF's G₀W₀ (density-fitted, by analytic continuation), and with no level moved. Each estimates a band of the photoelectron spectrum, without spin–orbit coupling, though beyond about 20 eV a real band often breaks up into satellites. Levels that DFT puts deeper than 40 eV only keep DFT's energies, and are marked so. A level's make-up is Löwdin's, in the free atoms' orbitals.", "dipole_and_polarisability": "ωB97M-V without its VV10 term, in PySCF, with all electrons in x2c-TZVPPall and diffuse functions. The polarisability is the electronic part alone, from the dipole in small static fields."}, "checks_against_measurements": ["On 13 measured peak cross sections of main-group molecules (etchants, CO2 and halides of Si, Ga, Ge and Sn), BEB on Hartree–Fock's levels is off by a mean of 1.54 Å² (20.6%), and it misses the limits that were set beforehand (20% in values, 50% in their differences, and 85% of those with the right sign). Its mean signed error is -9.8%, and its largest is 3.71 Å². Its differences between related molecules are 38% off, and 10 of the 11 that are clearly not zero have the right sign. On those 13, BEB on G₀W₀'s levels is off by 22.7%, and misses the limits too. On 7 more (alcohols, oxides of nitrogen and C2H2), which are too few to judge, the two are off by 12.5% and 20.6%, or 16.1% and 19.5% with a rough value for SiMe4.", "The rates, and the cross sections away from the peak, aren't checked.", "On 240 measured photoelectron bands up to 20 eV, of 50 small closed-shell molecules with no metal (matched in order), G₀W₀ is off by a mean of 0.24 eV (1.6%) and at most 1.0 eV, which passes the limit of 3% that was set beforehand. On 58 measured first bands of closed shells, many with heavy atoms, G₀W₀ is off by a mean of 0.15 eV (1.3%) and at most 0.5 eV, which passes the limit of 3% that was set beforehand. Radicals' aren't checked.", "On 16 measured polarisabilities (of hydrides, halides, three metallocenes and OsO4), ωB97M-V is off by a mean of 0.31 Å³ (3.6%), which passes the limit of 6% that was set beforehand, as do its trends. Its mean signed error is -2.2%, and its largest is 0.93 Å³. Its differences between related molecules are 11% off, and 23 of the 23 that are clearly not zero have the right sign."], "vertical_ionisation_energy_eV": {"ωB97M-V": 10.37, "PBE0-D3(BJ)": 10.2, "r²SCAN-D4": 10.03, "B2GP-PLYP-D3(BJ)": 10.53, "CCSD(T)": 10.58}, "Hartree–Fock_orbitals_[binding_eV,kinetic_eV,electrons]": [[11.9, 50.0, 2, "moved to the ionisation energy"], [12.8, 41.1, 2], [13.9, 37.6, 2], [14.4, 40.7, 2], [14.5, 32.1, 2], [14.8, 30.9, 2], [16.5, 35.1, 2], [17.1, 34.8, 2], [18.9, 38.8, 2], [21.7, 39.7, 2], [25.5, 35.2, 2], [28.4, 39.6, 2], [36.9, 68.1, 2], [305.7, 435.9, 6], [559.1, 794.4, 2]], "BEB_cross_section_Å²": {"12 eV": 0.151, "15 eV": 0.684, "20 eV": 2.63, "30 eV": 5.85, "50 eV": 8.81, "70 eV": 9.62, "100 eV": 9.57, "200 eV": 7.81, "500 eV": 4.67, "1000 eV": 2.85}, "its_peak": {"eV": 82, "Å²": 9.7}, "BEB_rate_coefficient_for_Maxwellian_electrons_m³_per_s": {"kT = 2 eV": {"value": 1.1e-16, "with_the_methods'_highest_and_lowest_ionisation_energies": [1.1e-16, 1.3e-16]}, "kT = 3 eV": {"value": 1.2e-15, "with_the_methods'_highest_and_lowest_ionisation_energies": [1.1e-15, 1.3e-15]}, "kT = 5 eV": {"value": 9.3e-15, "with_the_methods'_highest_and_lowest_ionisation_energies": [9e-15, 9.6e-15]}, "kT = 10 eV": {"value": 5.7e-14, "with_the_methods'_highest_and_lowest_ionisation_energies": [5.6e-14, 5.8e-14]}}, "on_G₀W₀'s_levels": {"G₀W₀_levels_[binding_eV,kinetic_eV,electrons,make-up]": [[10.7, 56.3, 2, "68% O 2p"], [12.0, 46.5, 2, "46% C 2p, 30% O 2p"], [13.1, 35.7, 2, "50% C 2p, 33% H 1s"], [13.4, 41.8, 2, "43% C 2p, 33% O 2p"], [13.8, 32.6, 2, "52% C 2p, 37% H 1s"], [14.1, 29.9, 2, "58% C 2p, 35% H 1s"], [15.4, 35.0, 2, "54% C 2p, 20% H 1s"], [15.9, 32.0, 2, "61% C 2p, 21% H 1s"], [17.6, 37.6, 2, "40% C 2p, 32% O 2p"], [19.8, 41.3, 2, "30% H 1s, 27% C 2s"], [22.7, 36.1, 2, "47% C 2s, 32% H 1s"], [24.9, 40.9, 2, "54% C 2s, 24% H 1s"], [31.7, 67.9, 2, "61% O 2s"], [279.7, 435.5, 6, "99% C 1s", "DFT's"], [522.7, 793.8, 2, "100% O 1s", "DFT's"]], "BEB_cross_section_Å²": {"12 eV": 0.102, "15 eV": 0.885, "20 eV": 3.13, "30 eV": 6.69, "50 eV": 9.79, "70 eV": 10.6, "100 eV": 10.5, "200 eV": 8.46, "500 eV": 5.03, "1000 eV": 3.06}, "its_peak": {"eV": 79, "Å²": 10.6}, "BEB_rate_coefficient_for_Maxwellian_electrons_m³_per_s": {"kT = 2 eV": 1.3e-16, "kT = 3 eV": 1.4e-15, "kT = 5 eV": 1.1e-14, "kT = 10 eV": 6.5e-14}, "agreement": "Its first level, at 10.70 eV, is 3% above ωB97M-V's vertical ionisation energy. Its peak is 10% above that on Hartree–Fock's levels, and its rate at kT = 3 eV is 17% above theirs."}, "in_ωB97M-V": {"dipole_moment_D": 1.64, "mean_polarisability_Å³": 6.78}, "atoms_in_ωB97X-D3(BJ)_Å": "C 0.000 0.000 0.000; C 0.358 -1.459 -0.219; C -0.659 -2.402 0.412; O 1.654 -1.648 0.351; H -0.051 0.215 1.071; H 0.757 0.648 -0.446; H -0.968 0.230 -0.451; H 0.406 -1.655 -1.300; H -0.375 -3.447 0.253; H -0.721 -2.221 1.488; H -1.649 -2.254 -0.027; H 1.892 -2.575 0.257", "run_times": ["ωB97X-D3(BJ) relaxations of a neutral species, with its vibrations, and its single points in four functionals and with spin–orbit coupling, and its ions at that structure, its Hartree–Fock orbitals and its dipole in small fields, in PySCF (12 atoms): 383 s on 4 vCPUs (AMD EPYC).", "ωB97X-D3(BJ) single points of a neutral and its cation, with the neutral's Hartree–Fock orbitals and G0W0 levels, in PySCF (12 atoms): 27 s on 4 vCPUs (AMD EPYC)."]}